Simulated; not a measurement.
{"formula": "Sr2SmSbO6", "space_group": "P2_1/c", "property": "point defect", "of": {"defect": "Sb on Sm's site"}, "method": {"name": "r²SCAN supercell at one k-point, searched from several starting structures in PBEsol, relaxed in VASP, given its energies by single points in our DFT code, corrected for its size, and set against HSE06's band edges", "program": "VASP 6.6.1 for the supercells' structures, with our DFT code for their energies, our DFT code for the band edges and the permittivity, and pydefect 0.10.1 for the correction", "known_error": "This sort of defect wasn't checked systematically, but donors' levels deeper than 0.1 eV were 0.4 eV from measured ones on average, and anion vacancies' 0.6 eV; formation energies were 0.5 eV off for Schottky and Frenkel pairs, nearly all in halides, and a like calculation of neutral oxygen vacancies was 0.8 eV off. All those tests but the oxygen vacancies' had VASP's energies for the supercells, and not our DFT code's. The cells weren't relaxed again in our DFT code, which would usually change the energies only slightly. A capture's relaxation and emission peak are more sensitive to that."}, "notes": ["Charges from +2 to −4 were calculated, in a supercell of 80 atoms whose images lie 11.7 Å apart. There, at one mean-value k-point, away from Γ, VASP relaxed 27 defect structures with PBEsol, and then, with r²SCAN, the best at each charge that the defect held. A relaxation stops, often at its first step in the second functional, once it is predicted to gain under 4 meV more in the first or 8 meV in the second, and that gain is counted. One that runs out of steps may have up to 50 meV left. The size correction (after Kumagai and Oba) uses a static permittivity of 15.8 to 18.6 by axis.", "The remaining notes are on the crystal's structure and ground state.", "Sm is calculated as trivalent, with its 4f electrons held in the core, so their moment and levels are left out. Its PAW file is pslibrary's, regenerated with an added f projector that was set by agreement with VASP.", "Sm's empty 4f level may really lie below the conduction band, and narrow the gap.", "The gap in r²SCAN is usually too narrow, unless a real 4f level lies inside it.", "The ground state's values with spin–orbit coupling are our DFT code's without it, plus the changes that VASP finds in r²SCAN, since our DFT code can't add it with our PAW files that hold 4f electrons in the core."], "caution": "Some of these results are doubtful; see the notes after them.", "values": {"host_band_gap_eV": 5.63, "stable_charges": [2, 0], "further_charges_may_be_stable": true, "transition_levels": [{"charges": "+2/0", "above_valence_band_eV": 3.04, "below_conduction_band_eV": 2.59}], "formation_energy_with_fermi_level_at_valence_band_top_eV": {"+2": -4.84, "+1": -1.49, "0": 1.24}, "formation_energy_with_fermi_level_in_mid_gap_eV": 0.79, "growth_for_these_energies": {"favours_the_defect": "most", "chemical_potentials_from_elements_at_0_K_eV": {"Sb": -0.23, "Sm": -5.87}, "in_equilibrium_with": ["solid Sr₂Sb₂O₅ (structure by analogy)", "solid Sr₂Sb₂O₇ from the Materials Project"]}, "opposite_growth": {"chemical_potentials_from_elements_at_0_K_eV": {"Sb": -4.9, "Sm": -7.67}, "in_equilibrium_with": ["O₂ gas at 1000 K and 1 bar", "solid Sm₂O₃ from the Materials Project", "solid SrO from the Materials Project"], "adds_to_formation_energy_eV": 2.87}, "capture_of_a_carrier": {"charge_before": 1, "captures": "electron", "zero_phonon_line_eV": 2.9, "relaxation_energy_eV": 0.95, "mean_phonon_energy_meV": 64, "huang_rhys_factor": null, "classical_barrier_to_nonradiative_capture_eV": null, "emission_peak_if_radiative_eV": 1.96, "emission_width_at_300_K_eV": 0.63}}, "structure": {"cell": {"a": 5.859, "b": 5.948, "c": 10.159, "beta": 124.89}, "sites": [["Sr", "4e", 0.2602, 0.0388, 0.7503], ["Sm", "2a", 0, 0, 0], ["Sb", "2d", 0.5, 0, 0.5], ["O", "4e", 0.1845, 0.0268, 0.2691], ["O", "4e", 0.2714, 0.6933, 0.0429], ["O", "4e", 0.3582, 0.2276, 0.0473]], "relaxed_in": "r²SCAN", "starting_structure": "a calculated one from the Materials Project"}, "ground_state": {"method": "r²SCAN", "program": "our DFT code", "energy_above_hull_meV_per_atom": 0, "magnetic_order_without_4f_moments": "none"}, "notes_on_the_results": {"notes": ["Aligned by the mean electrostatic potential, HSE06's valence-band top lies 0.80 eV below r²SCAN's, and its conduction-band bottom 0.21 eV above r²SCAN's, whose gap is 4.61 eV with the supercell's settings. These values leave out spin–orbit coupling, which hardly changes the ground state's gap. The 4f electrons of Sm are held in the core, so any band edge, level or trapping that they would bring is left out. Unless it is said below, a deep level stays put while those edges move, so its depth changes by that edge's shift.", "The formation energies and levels are from single points in our DFT code with r²SCAN, at the same k-point, on the structures that VASP relaxed: the perfect cell's and the defect's at charges of +2, +1, 0, −1, −2, −3 and −4. The elements' energies are our DFT code's too, as the chemical potentials are. The structures, the spins, the orbitals that decide which states count and the relaxation that follows a capture are VASP's. So are r²SCAN's own gap and band edges above, and the energy by which the perfect crystal traps a carrier, which therefore compares only roughly with the energies here. Our DFT code holds the 4f electrons of Sm in the core too, with an f projector that was set by agreement with VASP.", "The level (+2/0) takes more than one electron at once (negative U), and there the charge +1 lies 0.31 eV higher.", "At a charge of +2, it has 6 O at 2.04 Å, where Sm had 6 O at 2.30 Å. At a charge of 0, it has 6 O at 2.26 to 2.30 Å, where Sm had 6 O at 2.30 Å. At a charge of −2, it has 6 O at 1.94 to 2.49 Å, where Sm had 6 O at 2.30 Å. At a charge of −4, it has 5 O at 1.93 to 2.44 Å, where Sm had 6 O at 2.30 Å (of which 1 O is now 2.66 Å away).", "At a charge of +1 the defect can capture an electron from the conduction-band bottom, which frees 2.90 eV. The atoms then move, by 1.8 amu^½ Å in mass-weighted distance, and give 0.95 eV to phonons, so the emission peaks at 1.96 eV. Of that relaxation, 0.36 eV is the correction for the cell's size, mostly for the ions' polarisation beyond it. The motion and its forces are only those within the cell. By the forces that set off that motion, the phonons' mean energy is 64 meV. That makes the band 0.58 eV wide at half its height in the cold, and 0.63 eV at 300 K. The classical barrier to capture and the Huang–Rhys factor are too sensitive to the small forces that were left on the initial structure to be given. Any error in HSE06's gap passes into these energies. This capture is at the level (+1/0), 2.73 eV above the valence-band top and 2.90 eV below the conduction-band bottom. That isn't among the levels above, since the state at a charge of +1 misses being stable by 0.31 eV where it comes nearest. In that state, with one unpaired electron, it has 6 O at 2.17 Å, where Sm had 6 O at 2.30 Å. Stiff modes rule the phonons' mean energy, so a Huang–Rhys factor made from it would be a lower bound. The electron is taken from its band's edge, though by this method it first traps itself in this crystal, by 0.70 eV, which would lower the zero-phonon line by as much. In our tests in GaN, this method's emission peaks were 0.15 to 0.9 eV too low.", "At a charge of −2, but for the move of the conduction-band bottom to HSE06's, electrons are bound hardly more deeply than in the perfect crystal, if at all, and may lie on the host. So that charge isn't counted. At a charge of −4, but for the move of the conduction-band bottom to HSE06's, electrons are bound hardly more deeply than in the perfect crystal, if at all, and may lie on the host. So that charge isn't counted. Whether a charge more negative than 0 is stable isn't known, since that turns on an energy that this method can't give.", "These numbers aren't settled, and are only for information. With the Fermi level at the valence-band top, the formation energy came out at 6.35 eV at a charge of −1, 10.74 eV at −2, 16.13 eV at −3 and 20.75 eV at −4. Counted from the valence-band top, the runs put the level (0/−2) at 4.75 eV and the level (−2/−4) at 5.01 eV.", "O₂ is taken as no richer than at 1000 K and 1 bar, and all else is at 0 K. With the Fermi level less than 2.42 eV above the valence-band top its energy is below zero, so it would form until it had pushed the Fermi level back.", "Only the nearest neighbours are listed, so longer bonds may be left out. HSE06 often makes so wide a gap too narrow, by a few tenths of an eV or, in the widest, by over 2 eV, so levels may lie further from one edge or both than is given, and one just inside the true gap may be missed. The edges' error also passes into the formation energies of charged states, and of those with a shallow or localised carrier.", "The remaining notes are on the crystal's structure and ground state.", "Learned potentials relaxed some other structures of this formula and put them higher, and DFT didn't calculate them, so one may still be lower."]}, "run_times": {"this_property": ["Our DFT code, r²SCAN single point (20 atoms, 36 k-points): 9 s on 4 vCPUs (Intel Xeon).", "Our DFT code, HSE06 single point with band energies (20 atoms, 24 k-points, bands at 3 k-points): 2.2 min on 16 vCPUs (Intel Xeon).", "Our DFT code, r²SCAN single point with band energies (20 atoms, 64 k-points, bands at 4 k-points): 31 s on 4 vCPUs (Intel Xeon).", "Our DFT code, r²SCAN DFPT Γ-point phonons, permittivity and Born charges with their ground state (20 atoms, 36 k-points, 144-point k-mesh for the field's response in a reduced basis): 7.5 min on 16 vCPUs (AMD EPYC).", "pydefect, finite-size charge corrections, 29 runs: 1 to 4 s each on 4 vCPUs, summing to 65 s.", "Our DFT code, r²SCAN single point, 8 runs (80 atoms, 1 k-point): from 8 s to 77 s (spin-polarised, charged cell) on 16 vCPUs (Intel Xeon), summing to 7.1 min.", "Its runs, timed or not, include those on the perfect crystal, and any on an element, but not those behind its hull of competing phases."]}}